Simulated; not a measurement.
{"formula": "Cu2MnGeSe4", "space_group": "Pmn2_1", "property": "magnetic ground state among collinear orders", "method": {"name": "r²SCAN", "program": "dft", "known_error": "On insulators without a U in our tests, it told rightly whether a magnet has a net moment or is an antiferromagnet in 124 of 135, missed measured ordered moments by 0.4 μB on average, and gave an order to 9 of 22 that really have none. Its competing phases and elements may have used one too. Put on one zero, their energies agreed within 0.13 meV per atom in nine of ten, but about one magnetic run in fifty ended in another state."}, "notes": ["The moments are spins alone, and a site's is that within a sphere whose radius is about 0.4 of its atom's shortest bond."], "caution": "Some of these results are doubtful; see the notes after them.", "values": {"magnetic_order": "antiferromagnetic", "kind_of_order_is_decided_in_this_method": true, "net_moment_μB_per_formula_unit": 0.0, "site_moments_μB": {"Mn": [4.25, -4.25]}, "list_of_orders": [{"order": "the ground state's order (spins opposed in half of the Mn–Mn pairs at 5.60 Å, all at 6.55 Å and none at 6.84 Å)", "energy_meV_per_magnetic_atom": -8.9}, {"order": "spins opposed in half of the Mn–Mn pairs at 5.60 Å, none at 6.55 Å and all at 6.84 Å", "energy_meV_per_magnetic_atom": -7.2}, {"order": "spins opposed in half of the Mn–Mn pairs at 5.60 Å, none at 6.55 Å and none at 6.84 Å", "energy_meV_per_magnetic_atom": -6.8}, {"order": "spins opposed in half of the Mn–Mn pairs at 5.60 Å, all at 6.55 Å and all at 6.84 Å", "energy_meV_per_magnetic_atom": -4.7}, {"order": "spins opposed in all of the Mn–Mn pairs at 5.60 Å, none at 6.55 Å and all at 6.84 Å", "energy_meV_per_magnetic_atom": -4.3}, {"order": "parallel spins", "energy_meV_per_magnetic_atom": 0}]}, "structure": {"cell": {"a": 7.981, "b": 6.835, "c": 6.551}, "sites": [["Cu", "4b", 0.2489, 0.173, 0], ["Mn", "2a", 0, 0.3419, 0.4932], ["Ge", "2a", 0, 0.671, 0.9933], ["Se", "2a", 0, 0.3377, 0.881], ["Se", "2a", 0, 0.6884, 0.3602], ["Se", "4b", 0.241, 0.8423, 0.8661]], "relaxed_in": "r²SCAN", "starting_structure": "a calculated one from the Open Quantum Materials Database"}, "ground_state": {"method": "r²SCAN", "program": "dft", "energy_above_hull_meV_per_atom": 12}, "notes_on_the_results": {"notes": ["By their coarse meshes of k-points, the list's energies can be several meV off.", "Spins are opposed in half of the Mn–Mn pairs at 5.60 Å and in all at 6.55 Å. The spins form alternating (101) layers, 5.1 Å apart.", "This is the lowest state found from eight collinear starts. The list's distances and energies, per Mn, are from rougher runs with fewer k-points, on the structure relaxed from parallel spins. With the full k-points, and relaxed only where that promised a gain, this state lies 8.3 meV per Mn below parallel spins. Relaxing this order promised next to no gain, so its structure is the one to which the parallel start relaxed. The list leaves out further states, from −3.4 up.", "Without a U, the gap in r²SCAN of a compound with moments on an open d shell can be several times too narrow."]}}